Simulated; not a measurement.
{"formula": "CaBi2HfO6", "space_group": "R3", "property": "point defect", "of": {"defect": "Tb on Ca's site"}, "method": {"name": "HSE06 supercell at one k-point, with the atoms held where r²SCAN left them after a search in PBEsol, and corrected for its size, with the 4f electrons of Tb held in the core, as many as Tb³⁺ has", "program": "VASP 6.6.1, with our DFT code for the band gap and the permittivities, and pydefect 0.10.1 for the correction", "known_error": "This sort of defect wasn't checked systematically, but donors' levels deeper than 0.1 eV were 0.3 eV from measured ones on average, and anion vacancies' 0.5 eV; any level at which the 4f shell of Tb gains or loses an electron is missing, and so is any charge that needs one."}, "notes": ["Charges from +1 to −1 were calculated, in a supercell of 60 atoms whose images lie 10.3 Å apart. There, at one mean-value k-point, away from Γ, VASP relaxed eleven defect structures with PBEsol, and then, with r²SCAN, the best at each charge that the defect held. A relaxation stops, often at its first step in the second functional, once it is predicted to gain under 4 meV more in the first or 8 meV in the second, and that gain is counted. One that runs out of steps may have up to 50 meV left. The size correction (after Kumagai and Oba) uses a static permittivity of 24 to 36 by axis.", "The 4f electrons of Tb are held in the core, so any band edge, level or trapping that they would bring is left out.", "This Tb has its usual valence at a charge of +1, so at −1 the last electrons may be trapped on the host's atoms beside it. Only the nearest neighbours are listed, so longer bonds may be left out.", "In such a compound of Bi, HSE06's gap may be too wide as well as too narrow, and the levels' depths err with it.", "The remaining notes are on the crystal's structure and ground state.", "With spin–orbit coupling a gap in r²SCAN is usually too narrow, so it needn't be nearer the real one than the gap without."], "structure": {"cell": {"a": 5.913, "c": 14.847}, "sites": [["Ca", "3a", 0, 0, 0], ["Bi", "3a", 0, 0, 0.2172], ["Bi", "3a", 0, 0, 0.7148], ["Hf", "3a", 0, 0, 0.5053], ["O", "9b", 0.0123, 0.4195, 0.78], ["O", "9b", 0.0284, 0.7519, 0.6079]], "relaxed_in": "r²SCAN", "starting_structure": "a calculated one from the Alexandria database"}, "values": {"host_band_gap_eV": 4.29, "stable_charges": [1, -1], "transition_levels": [{"charges": "+1/-1", "above_valence_band_eV": 3.27, "below_conduction_band_eV": 1.02}]}, "ground_state": {"method": "r²SCAN", "program": "our DFT code", "energy_above_hull_meV_per_atom": 54, "magnetic_order": "none"}, "notes_on_the_results": {"notes": ["VASP then ran HSE06 on three of the defect's structures and on the perfect cell, with the atoms held. Those are the states that were stable in r²SCAN or might become so, and the hybrid hasn't tested any other charge. The valence-band top is the perfect cell's highest level, moved by r²SCAN's step from its k-point to the true top, and the gap of 4.3 eV is HSE06's by our DFT code. These values leave out spin–orbit coupling, which narrows the ground state's gap by 0.59 eV.", "As the Fermi level rises through the gap, the defect's charge goes from +1 to −1. (+1/−1) lies 3.27 eV above the valence-band top and 1.02 eV below the conduction-band bottom. It takes more than one electron at once (negative U), and there the charge 0 lies 0.18 eV higher.", "Counting from the valence-band top, the study from r²SCAN's energies, in the same gap, has (+1/−1) at 3.23 eV.", "At a charge of +1, it has 6 O at 2.23 to 2.35 Å, where Ca had 6 O at 2.27 to 2.41 Å. At a charge of −1, it has 6 O at 2.26 to 2.36 Å, where Ca had 6 O at 2.27 to 2.41 Å, and lies 0.3 Å off the site, and one Bi atom has moved 0.8 Å away from the defect's site.", "The remaining notes are on the crystal's structure and ground state.", "Without spin–orbit coupling, a wide gap in r²SCAN of an oxide of Bi is typically within about 10% of the measured edge of absorption."]}, "run_times": {"this_property": ["Our DFT code, r²SCAN single point (10 atoms, 4×4×4 k-mesh): 7 s on 4 vCPUs (AMD EPYC).", "Our DFT code, HSE06 single point with band energies (10 atoms, 50 k-points, bands at 2 k-points): 36 s on 16 vCPUs (AMD EPYC).", "Our DFT code, r²SCAN single point with band energies (10 atoms, 5×5×5 k-mesh, bands at 4 k-points): 10 s on 4 vCPUs (AMD EPYC).", "Our DFT code, r²SCAN DFPT Γ-point phonons, permittivity and Born charges with their ground state (10 atoms, 4×4×4 k-mesh, further k-points of its own for the field's response): 26 s on 16 vCPUs (AMD EPYC).", "pydefect, finite-size charge corrections, 12 runs: 2 to 3 s each on 4 vCPUs (AMD EPYC), summing to 29 s.", "Its runs, timed or not, include those on the perfect crystal, and the semilocal search for the defect's structures."]}}